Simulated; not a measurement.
{"formula": "Sc3PtSi3", "space_group": "C2/m", "property": "orbital make-up of the electronic states", "method": {"name": "r²SCAN, with Löwdin's projections of the states", "program": "our DFT code", "known_error": "In our tests on 61 crystals, our DFT code and VASP agreed within 0.05 eV on a centre and 1 point on a share nine times in ten, but another choice of orbitals often changes a share by 10 to 60% of itself, and typically moves a centre by 0.1 eV, or by 0.3 for an early metal's d and 0.7 for a metal's p."}, "notes": ["Our DFT code projects the states on free atoms' orbitals, made orthogonal by Löwdin's method, and our own script averages over energy, so counts and shares are approximate.", "A shell's centre is the mean energy of the middle 80% of its filled states, over all its element's atoms, and its marks are the means around their 10% and 90% points. Its count includes its share of the bonds, so a formally empty shell has one too.", "Energies are from the Fermi level, and states are counted down to −12 eV, or −17 for Sc 3d and Si 3p. A shell may have gaps between its marks, so its centre is a mean and needn't be a level. Weight in a distant band can pull a mark far out, and the centre too.", "Densities of states are of both spins, and are converged to about 5%, except beside narrow peaks and in dips. Those at the Fermi level are averaged over about 0.1 eV, so beside a steep edge they take in its tail.", "The rest of the states lies in shells that aren't named, such as most elements' outer s, or in no orbital, as between the atoms. Most metals' empty p shells aren't projected on, so their neighbours' counts and shares take in part of that weight.", "The d shell of Sc is wide enough to take in part of the neighbours' states, so its weight in the filled states and at the Fermi level can be too high.", "These states are calculated without spin–orbit coupling, which would split Pt 5d."], "caution": "The crystal's structure or ground state is in some doubt; see the notes after the results.", "structure": {"cell": {"a": 9.923, "b": 4.056, "c": 12.957, "beta": 109.66}, "sites": [["Sc", "4i", 0.0236, 0, 0.3743], ["Sc", "4i", 0.1034, 0, 0.9241], ["Sc", "4i", 0.2381, 0, 0.2235], ["Pt", "4i", 0.2569, 0, 0.6077], ["Si", "4i", 0.3735, 0, 0.4573], ["Si", "4i", 0.3849, 0, 0.9259], ["Si", "4i", 0.4732, 0, 0.7718]], "relaxed_in": "r²SCAN", "starting_structure": "a calculated one from the Alexandria database"}, "values": {"filled_shells": {"Sc 3d": {"electrons_per_atom": 1.9, "centre_eV": -2.01, "lower_mark_eV": -6.3, "upper_mark_eV": -0.2}, "Pt 5d": {"electrons_per_atom": 9.0, "centre_eV": -4.45, "lower_mark_eV": -6.2, "upper_mark_eV": -2.3}, "Si 3p": {"electrons_per_atom": 3.2, "centre_eV": -3.44, "lower_mark_eV": -7.0, "upper_mark_eV": -1.1}}, "states_at_the_fermi_level_per_eV_per_atom": 0.41, "mean_states_per_eV_per_atom_in_ranges_from_the_fermi_level": {"−1.5 to 0 eV": 0.46, "−0.3 to 0 eV": 0.53, "0 to 0.3 eV": 0.35, "0 to 1.5 eV": 0.5}, "shares_at_the_fermi_level_percent": {"Sc 3d": 64, "Si 3p": 20, "Pt 5d": 7, "the rest": 9}, "states_at_the_fermi_level_per_eV_per_atom_of_its_element": {"Sc 3d": 0.61, "Pt 5d": 0.2, "Si 3p": 0.19}}, "ground_state": {"method": "r²SCAN", "program": "our DFT code", "energy_above_hull_meV_per_atom": 27, "magnetic_order": "none"}, "notes_on_the_results": {"notes": ["Within 1.5 eV of the Fermi level the density of states, per eV and atom and averaged over about 0.1 eV, is highest (0.74) at +0.45 eV. Within 1.5 eV of the Fermi level it is lowest (0.31) at −0.85 eV.", "The remaining notes are on the crystal's structure and ground state.", "The crystal lies 27 meV per atom above another structure of this formula, one from the Materials Project in space group Pnma."]}, "run_times": {"this_property": ["Our DFT code, r²SCAN single point with density of states (14 atoms, 10×10×10 k-mesh, 18×18×18 k-mesh for the density of states): 2.7 min on 16 vCPUs (AMD EPYC)."]}}